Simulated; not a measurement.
{"material": "amorphous SiO₂/largely crystalline HfO₂ with an oxide layer of 50% Nb and 50% Ta", "family": "dipole layers between amorphous silica and largely crystalline hafnia", "design": {"dopant": "Nb", "codopant": "Ta", "share": 50}, "added_cations_1e14_per_cm2": {"Nb": 3.63, "Ta": 3.63}, "method": "Learned potentials made this structure. NEP89 quenched the two films, and PET-MAD relaxed them, and then, with every mass set to 25 u, melted the middle of the stack at 5000 K, held it at 3200 K for 4.5 ps, cooled it to 1400 K in 9 ps and then to 100 K, and relaxed it. r²SCAN at 500 eV (PAW, Γ point, dipole correction) then relaxed it for up to 12 steps, towards 0.12 eV/Å. Atoms tagged 0 stayed where the potentials put them, and those tagged 2 moved as one body. The undoped stacks' and crystalline oxides' values were calculated beforehand in the DFT code, with the same PAW files. A threshold shift is the vacuum step of a blank, which is the same stack with a layer of HfO₂, less this stack's.", "check_against_measurements": "This method missed its check: for six elements, differences between mean shifts were 0.32 V off, where 0.25 was allowed and predicting no change gives 0.44. That supports a large change's direction, and not its size. The other quantities are unchecked. No measured shift was compared for Nb.", "limits": "There is no silicon channel, gate metal or fixed charge, and the layer was put at the interface by hand. The potentials have no explicit long-range electrostatics. PET-MAD's energies favour large dipoles more than r²SCAN's do, so it probably exaggerates differences between layers. The slab's free faces can set its gap. The melt's height is fixed by an assumed volume for each oxide, which the added thickness mostly repeats.", "note": "This is one small glass. Its step scatters from glass to glass by 0.6 to 1.2 V, depending on the layer, so only the mean of many is a prediction. A state's shares are as the DFT code divides it among the atoms, and another division would give other shares.", "zero_of_the_shifts": "The blank only adds HfO₂ to HfO₂, which should shift nothing, yet its vacuum step lies 0.26 ± 0.05 V from that of the stack with no layer, for an unknown cause. So the zero of these shifts is unsure by about that much, and those from the blank were mostly more negative than the measured ones. This layer's mean shift is negative from the blank and positive from the stack with no layer, so the calculation doesn't show which way it moves a threshold.", "threshold_shift_of_all_cells_V": {"mean": -0.201, "standard_error": 0.067, "cells": 128, "mean_from_the_stack_with_no_layer": 0.063}, "r2SCAN": {"vacuum_step_hafnia_less_silica_eV": -1.089, "slab_gap_eV": 3.112, "highest_filled_state_shares": {"Si": 0.0, "O": 0.96, "Hf": 0.04, "Nb": 0.0, "Ta": 0.0}, "lowest_empty_state_shares": {"Si": 0.0, "O": 0.31, "Hf": 0.02, "Nb": 0.63, "Ta": 0.03}, "threshold_shift_V": -0.307, "largest_force_left_eV_per_angstrom": 0.077, "dopants": {"Nb": {"effective_coordination_number": 4.45, "oxygen_bond_angstrom": 1.902, "share_of_its_oxygens_on_Si": 0.29, "share_of_its_oxygens_on_Hf": 0.47}, "Ta": {"effective_coordination_number": 5.02, "oxygen_bond_angstrom": 1.943, "share_of_its_oxygens_on_Si": 0.0, "share_of_its_oxygens_on_Hf": 0.86}}, "Si_O_Si_bridges": 44, "oxygens_on_one_Si": 8, "O_O_bonds": 0}, "structure_from_the_learned_potentials": {"cell_angstrom": [10.5, 10.5, 30.0], "elements": "Si O O Si O O O O O O O O O O Si O O O O Si O Si O Si O O O Si O O Si O Si Si O O O O O Si O O Si Si Si Si Si O O O O O O Si Si O O O Si Si Si Si O O O O O O Si Si O O O O Hf O O Hf Hf O O Hf O O O O O Hf Hf O O Hf Hf O O Hf O O O O O Hf O O O Hf Hf Hf O O Hf O O O Hf O O O O O O O O Hf O Hf Hf Hf Hf O O O O O O O O Hf Hf Hf Hf O O O O O O O O Nb Ta O O Nb O Ta Ta O O O Nb Ta Nb O O O O O O O O O", "tags": "1001111100110100100000001010110110011001000101000001100100111100111110012212212222211111122211212111212122211212122211221122112121112212122211111111111111111111111111111111", "positions_angstrom": [[5.432, 5.098, 9.999], [6.033, 1.217, 6.43], [3.886, 8.082, 8.746], [3.404, 4.342, 12.065], [0.412, 2.413, 11.238], [9.307, 4.367, 11.75], [0.056, 0.771, 9.188], [6.77, 4.35, 10.537], [4.447, 2.524, 8.156], [1.002, 2.716, 5.393], [3.686, 2.948, 12.844], [7.776, 2.182, 11.549], [8.086, 0.843, 8.115], [1.414, 7.899, 9.845], [3.244, 1.565, 8.686], [6.092, 9.52, 7.962], [1.762, 4.555, 11.975], [9.304, 9.105, 8.164], [6.905, 5.936, 6.158], [1.547, 9.244, 5.997], [5.449, 5.414, 8.409], [9.769, 4.477, 8.625], [0.288, 3.91, 7.525], [2.596, 6.413, 6.12], [6.356, 8.604, 18.75], [10.462, 9.365, 5.717], [8.531, 10.383, 10.519], [6.982, 0.121, 7.132], [4.182, 5.557, 12.877], [4.099, 4.304, 10.568], [2.14, 1.703, 6.008], [0.256, 3.34, 17.052], [5.43, 6.534, 12.449], [4.805, 9.402, 8.933], [7.857, 9.764, 6.064], [8.831, 3.366, 9.366], [5.156, 8.146, 12.767], [8.753, 5.523, 7.935], [1.642, 5.239, 5.522], [3.509, 1.737, 13.902], [5.622, 3.816, 6.257], [9.032, 7.354, 6.101], [8.516, 5.862, 6.371], [8.068, 0.632, 11.906], [4.952, 2.414, 6.606], [0.995, 1.096, 10.474], [9.152, 8.893, 6.529], [4.192, 6.049, 6.1], [2.104, 0.169, 5.456], [2.278, 7.878, 5.415], [9.487, 4.816, 5.51], [2.516, 1.615, 10.127], [1.022, 10.153, 11.272], [5.515, 5.344, 6.773], [2.284, 7.912, 8.497], [5.313, 9.461, 10.454], [2.138, 6.531, 7.675], [2.01, 1.713, 7.644], [9.135, 0.008, 9.025], [0.947, 8.496, 11.259], [0.384, 4.064, 11.231], [8.144, 3.565, 10.834], [3.814, 0.082, 8.524], [1.738, 9.137, 7.6], [0.332, 4.881, 9.814], [2.126, 8.064, 12.336], [5.435, 6.499, 10.812], [6.645, 10.481, 12.411], [6.135, 9.074, 11.787], [0.465, 4.179, 5.935], [3.65, 2.209, 5.658], [6.483, 9.14, 16.087], [7.277, 10.202, 24.541], [2.029, 3.19, 24.558], [7.567, 8.55, 20.479], [2.029, 10.195, 24.546], [4.472, 6.688, 24.607], [2.117, 8.336, 20.516], [5.901, 3.191, 23.067], [9.716, 3.194, 24.604], [7.276, 3.198, 24.534], [0.656, 10.196, 23.074], [9.718, 6.698, 24.598], [0.997, 1.545, 18.854], [2.999, 3.025, 17.417], [1.191, 8.155, 18.679], [9.044, 1.683, 18.376], [2.197, 1.604, 20.542], [4.903, 6.863, 19.347], [2.029, 6.698, 24.557], [4.472, 3.185, 24.602], [0.658, 3.197, 23.083], [2.546, 4.809, 20.527], [9.508, 5.026, 19.767], [10.041, 4.945, 22.789], [9.351, 10.142, 14.875], [2.065, 8.443, 22.594], [3.787, 8.739, 19.305], [10.043, 6.24, 14.028], [3.801, 0.83, 19.68], [7.313, 8.445, 22.589], [10.201, 3.316, 18.992], [10.04, 8.447, 22.783], [3.375, 6.687, 20.769], [2.068, 4.948, 22.601], [8.571, 8.446, 24.171], [3.321, 1.438, 24.18], [8.726, 2.484, 16.397], [4.302, 10.05, 17.248], [7.315, 4.953, 22.585], [10.041, 10.398, 18.404], [4.472, 10.188, 24.605], [6.371, 6.173, 18.061], [9.718, 10.196, 24.597], [8.568, 1.446, 24.168], [7.312, 1.446, 22.583], [0.785, 9.596, 14.312], [6.178, 6.957, 20.868], [10.04, 1.449, 22.784], [4.785, 1.439, 22.783], [4.07, 4.999, 19.007], [4.817, 4.843, 16.316], [4.79, 4.942, 22.792], [3.321, 8.438, 24.18], [2.239, 1.949, 14.869], [5.993, 0.609, 16.122], [8.568, 4.945, 24.172], [7.55, 7.876, 17.09], [5.902, 10.191, 23.072], [8.314, 4.102, 17.678], [0.831, 3.243, 20.822], [1.33, 10.179, 20.891], [2.065, 1.45, 22.595], [4.788, 8.439, 22.789], [10.069, 7.829, 11.753], [7.278, 6.697, 24.55], [9.13, 9.246, 16.951], [0.659, 6.696, 23.08], [5.907, 6.692, 23.077], [3.324, 4.939, 24.185], [1.594, 1.77, 16.717], [1.853, 5.129, 15.761], [9.384, 3.8, 15.005], [3.443, 3.143, 20.861], [3.19, 0.318, 13.09], [9.044, 9.83, 19.975], [10.132, 6.284, 17.076], [4.783, 1.349, 14.783], [3.413, 6.957, 17.505], [8.595, 7.174, 12.887], [10.351, 6.489, 19.035], [3.079, 8.549, 15.38], [8.479, 8.38, 14.205], [2.439, 9.24, 13.756], [6.912, 6.126, 13.039], [3.202, 4.872, 17.209], [5.224, 10.337, 19.145], [8.706, 7.46, 19.046], [6.715, 2.959, 16.128], [9.156, 0.441, 13.062], [10.462, 5.232, 15.526], [6.772, 4.805, 16.762], [2.886, 8.796, 17.296], [0.72, 6.826, 20.848], [7.602, 6.187, 15.835], [7.483, 8.175, 11.621], [1.424, 5.027, 18.779], [10.256, 1.033, 16.08], [7.84, 0.858, 15.425], [1.569, 10.19, 17.244], [6.122, 10.043, 20.836], [6.256, 0.964, 18.108]]}, "structure_after_r2SCAN": {"cell_angstrom": [10.5, 10.5, 30.0], "elements": "Si O O Si O O O O O O O O O O Si O O O O Si O Si O Si O O O Si O O Si O Si Si O O O O O Si O O Si Si Si Si Si O O O O O O Si Si O O O Si Si Si Si O O O O O O Si Si O O O O Hf O O Hf Hf O O Hf O O O O O Hf Hf O O Hf Hf O O Hf O O O O O Hf O O O Hf Hf Hf O O Hf O O O Hf O O O O O O O O Hf O Hf Hf Hf Hf O O O O O O O O Hf Hf Hf Hf O O O O O O O O Nb Ta O O Nb O Ta Ta O O O Nb Ta Nb O O O O O O O O O", "tags": "1001111100110100100000001010110110011001000101000001100100111100111110012212212222211111122211212111212122211212122211221122112121112212122211111111111111111111111111111111", "positions_angstrom": [[5.423, 5.192, 10.007], [6.033, 1.217, 6.43], [3.886, 8.082, 8.746], [3.358, 4.506, 12.025], [0.43, 2.46, 11.238], [9.294, 4.391, 11.74], [0.052, 0.776, 9.205], [6.756, 4.444, 10.546], [4.447, 2.524, 8.156], [1.002, 2.716, 5.393], [3.666, 3.11, 12.761], [7.694, 2.258, 11.502], [8.086, 0.843, 8.115], [1.443, 7.925, 9.868], [3.244, 1.565, 8.686], [6.092, 9.52, 7.962], [1.715, 4.674, 11.967], [9.304, 9.105, 8.164], [6.905, 5.936, 6.158], [1.547, 9.244, 5.997], [5.449, 5.414, 8.409], [9.769, 4.477, 8.625], [0.288, 3.91, 7.525], [2.596, 6.413, 6.12], [6.271, 9.052, 18.69], [10.462, 9.365, 5.717], [8.499, 10.443, 10.514], [6.982, 0.121, 7.132], [4.138, 5.702, 12.849], [4.05, 4.455, 10.533], [2.14, 1.703, 6.008], [0.148, 3.793, 17.009], [5.402, 6.665, 12.442], [4.805, 9.402, 8.933], [7.857, 9.764, 6.064], [8.811, 3.388, 9.364], [5.103, 8.268, 12.753], [8.753, 5.523, 7.935], [1.642, 5.239, 5.522], [3.425, 1.948, 13.841], [5.622, 3.816, 6.257], [9.032, 7.354, 6.101], [8.516, 5.862, 6.371], [8.021, 0.728, 11.873], [4.952, 2.414, 6.606], [0.992, 1.129, 10.484], [9.152, 8.893, 6.529], [4.192, 6.049, 6.1], [2.104, 0.169, 5.456], [2.278, 7.878, 5.415], [9.487, 4.816, 5.51], [2.514, 1.626, 10.122], [1.016, 10.192, 11.304], [5.515, 5.344, 6.773], [2.284, 7.912, 8.497], [5.281, 9.547, 10.451], [2.138, 6.531, 7.675], [2.01, 1.713, 7.644], [9.131, 0.014, 9.029], [0.912, 8.527, 11.262], [0.364, 4.109, 11.23], [8.117, 3.633, 10.823], [3.814, 0.082, 8.524], [1.738, 9.137, 7.6], [0.321, 4.905, 9.803], [2.016, 8.132, 12.421], [5.446, 6.601, 10.804], [6.598, 10.598, 12.407], [6.086, 9.193, 11.794], [0.465, 4.179, 5.935], [3.65, 2.209, 5.658], [6.492, 9.494, 16.02], [7.196, 10.736, 24.459], [1.948, 3.725, 24.476], [7.485, 9.046, 20.416], [1.948, 10.73, 24.464], [4.391, 7.222, 24.525], [2.029, 8.845, 20.437], [5.82, 3.725, 22.984], [9.635, 3.729, 24.522], [7.195, 3.732, 24.452], [0.575, 10.73, 22.992], [9.637, 7.232, 24.516], [0.909, 2.027, 18.776], [2.903, 3.468, 17.37], [1.103, 8.644, 18.601], [8.948, 2.079, 18.327], [2.127, 2.112, 20.458], [4.834, 7.343, 19.294], [1.948, 7.232, 24.474], [4.392, 3.72, 24.52], [0.577, 3.731, 23.001], [2.459, 5.316, 20.462], [9.447, 5.476, 19.711], [9.961, 5.48, 22.707], [9.257, 10.451, 14.886], [1.984, 8.978, 22.512], [3.709, 9.247, 19.251], [10.02, 6.534, 14.023], [3.748, 1.351, 19.6], [7.232, 8.979, 22.507], [10.046, 3.727, 18.934], [9.959, 8.981, 22.701], [3.283, 7.199, 20.685], [1.987, 5.482, 22.519], [8.49, 8.98, 24.089], [3.24, 1.972, 24.097], [8.614, 2.868, 16.341], [4.288, 10.455, 17.17], [7.234, 5.488, 22.503], [10.014, 10.83, 18.344], [4.391, 10.722, 24.523], [6.302, 6.591, 18.031], [9.637, 10.73, 24.515], [8.487, 1.98, 24.086], [7.231, 1.981, 22.501], [0.673, 9.868, 14.339], [6.095, 7.458, 20.815], [9.96, 1.983, 22.702], [4.704, 1.973, 22.701], [4.004, 5.462, 18.978], [4.724, 5.301, 16.28], [4.709, 5.476, 22.71], [3.24, 8.972, 24.098], [2.169, 2.261, 14.801], [5.952, 0.942, 16.04], [8.487, 5.48, 24.089], [7.514, 8.238, 17.079], [5.822, 10.726, 22.99], [8.201, 4.47, 17.672], [0.751, 3.738, 20.734], [1.244, 10.695, 20.786], [1.984, 1.985, 22.513], [4.708, 8.974, 22.707], [9.991, 7.913, 11.684], [7.197, 7.231, 24.468], [9.086, 9.629, 16.935], [0.578, 7.231, 22.998], [5.826, 7.226, 22.995], [3.243, 5.473, 24.103], [1.499, 2.22, 16.643], [1.765, 5.563, 15.765], [9.299, 4.164, 14.97], [3.356, 3.655, 20.802], [3.083, 0.532, 13.053], [8.984, 10.274, 19.897], [9.988, 6.723, 17.042], [4.711, 1.606, 14.711], [3.34, 7.414, 17.483], [8.535, 7.388, 12.913], [10.272, 6.94, 18.988], [3.014, 8.936, 15.341], [8.44, 8.654, 14.181], [2.292, 9.472, 13.709], [6.872, 6.291, 13.074], [3.12, 5.317, 17.198], [5.152, 10.82, 19.068], [8.612, 7.894, 19.029], [6.62, 3.384, 16.032], [9.119, 0.611, 13.02], [10.376, 5.584, 15.559], [6.672, 5.2, 16.728], [2.834, 9.242, 17.248], [0.633, 7.333, 20.782], [7.542, 6.551, 15.804], [7.433, 8.31, 11.614], [1.371, 5.559, 18.695], [10.167, 1.416, 16.065], [7.778, 1.254, 15.326], [1.566, 10.674, 17.191], [6.059, 10.558, 20.752], [6.209, 1.398, 18.005]]}, "run_times": ["melt and quench of 2 cells with the learned potential PET-MAD, 64 runs (172 atoms): 2,566 to 5,999 s each on 4 vCPUs (AMD EPYC, Intel Xeon).", "r²SCAN relaxation, 128 runs (172 atoms): 135 to 1,030 s each on 16 vCPUs (AMD EPYC, Intel Xeon).", "HSE06 single point, 4 runs (172 atoms): 442 to 1,088 s each on 16 vCPUs (AMD EPYC, Intel Xeon)."]}